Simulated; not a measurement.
{"material": "amorphous SiO₂/largely crystalline HfO₂ with an oxide layer of 75% Be and 25% Ca", "family": "dipole layers between amorphous silica and largely crystalline hafnia", "design": {"dopant": "Be", "codopant": "Ca", "share": 25}, "added_cations_1e14_per_cm2": {"Be": 5.44, "Ca": 1.81}, "method": "Learned potentials made this structure. NEP89 quenched the two films, and PET-MAD relaxed them, and then, with every mass set to 25 u, melted the middle of the stack at 5000 K, held it at 3200 K for 4.5 ps, cooled it to 1400 K in 9 ps and then to 100 K, and relaxed it. r²SCAN at 500 eV (PAW, Γ point, dipole correction) then relaxed it for up to 12 steps, towards 0.12 eV/Å. Atoms tagged 0 stayed where the potentials put them, and those tagged 2 moved as one body. The undoped stacks' and crystalline oxides' values were calculated beforehand in the DFT code, with the same PAW files. A threshold shift is the vacuum step of a blank, which is the same stack with a layer of HfO₂, less this stack's.", "check_against_measurements": "This method missed its check: for six elements, differences between mean shifts were 0.32 V off, where 0.25 was allowed and predicting no change gives 0.44. That supports a large change's direction, and not its size. The other quantities are unchecked. No measured shift was compared for Be. No measured shift was compared for Ca.", "limits": "There is no silicon channel, gate metal or fixed charge, and the layer was put at the interface by hand. The potentials have no explicit long-range electrostatics. PET-MAD's energies favour large dipoles more than r²SCAN's do, so it probably exaggerates differences between layers. The slab's free faces can set its gap. The melt's height is fixed by an assumed volume for each oxide, which the added thickness mostly repeats.", "note": "This is one small glass. Its step scatters from glass to glass by 0.6 to 1.2 V, depending on the layer, so only the mean of many is a prediction. A state's shares are as the DFT code divides it among the atoms, and another division would give other shares.", "zero_of_the_shifts": "The blank only adds HfO₂ to HfO₂, which should shift nothing, yet its vacuum step lies 0.26 ± 0.05 V from that of the stack with no layer, for an unknown cause. So the zero of these shifts is unsure by about that much, and those from the blank were mostly more negative than the measured ones. This layer's mean shift is negative from the blank and positive from the stack with no layer, so the calculation doesn't show which way it moves a threshold.", "threshold_shift_of_all_cells_V": {"mean": -0.222, "standard_error": 0.069, "cells": 128, "mean_from_the_stack_with_no_layer": 0.042}, "r2SCAN": {"vacuum_step_hafnia_less_silica_eV": -0.266, "slab_gap_eV": 3.996, "highest_filled_state_shares": {"Si": 0.0, "O": 0.96, "Hf": 0.04, "Be": 0.0, "Ca": 0.0}, "lowest_empty_state_shares": {"Si": 0.02, "O": 0.4, "Hf": 0.54, "Be": 0.02, "Ca": 0.01}, "threshold_shift_V": -1.586, "largest_force_left_eV_per_angstrom": 0.078, "dopants": {"Be": {"effective_coordination_number": 3.24, "oxygen_bond_angstrom": 1.59, "share_of_its_oxygens_on_Si": 0.27, "share_of_its_oxygens_on_Hf": 0.73}, "Ca": {"effective_coordination_number": 6.26, "oxygen_bond_angstrom": 2.416, "share_of_its_oxygens_on_Si": 0.67, "share_of_its_oxygens_on_Hf": 0.33}}, "Si_O_Si_bridges": 44, "oxygens_on_one_Si": 9, "O_O_bonds": 0}, "structure_from_the_learned_potentials": {"cell_angstrom": [10.5, 10.5, 28.0], "elements": "Si Si Si O O O O O Si O O O O O O O O O Si O Si O O O Si O O O O O Si O Si O O Si Si O Si Si Si O O O Si O O O Si O O Si O Si Si O O O O O O O O Si O O O Si Si O Si Si Hf O O Hf Hf O Hf O O O O O O Hf O Hf O Hf Hf O O Hf Hf O O O O Hf O O Hf O O O O Hf Hf Hf O Hf O O O O O Hf O O O O O Hf O Hf Hf O Hf O O O Hf O Hf O O O O O Hf O O O O O Be Be O Ca O Be O Be Ca Be O O O Be", "tags": "1010001100100101101101001010101101011000111101100110110100011001010110001221222122211212222212121222111211211122111121211121212211112222212111211111111111111111", "positions_angstrom": [[5.564, 7.528, 11.546], [5.356, 6.507, 5.996], [5.632, 1.447, 9.309], [4.18, 5.397, 5.835], [1.628, 4.806, 5.763], [1.114, 8.47, 7.93], [5.07, 2.18, 10.648], [4.797, 2.371, 13.522], [8.049, 5.33, 6.208], [6.78, 2.412, 8.661], [2.444, 3.0, 12.264], [6.089, 2.103, 6.144], [2.906, 4.525, 8.059], [3.64, 0.648, 11.988], [0.042, 10.028, 6.131], [7.3, 3.746, 11.063], [6.6, 6.233, 11.39], [6.75, 5.894, 5.403], [3.489, 5.452, 9.255], [6.458, 8.762, 12.058], [1.043, 8.726, 6.338], [5.275, 7.969, 10.012], [2.514, 9.02, 5.778], [9.442, 9.755, 8.464], [0.27, 1.815, 9.663], [4.476, 9.098, 7.682], [4.452, 7.206, 12.622], [7.927, 3.803, 6.716], [1.09, 0.548, 12.437], [8.487, 1.21, 6.913], [8.926, 4.066, 10.896], [1.82, 1.737, 10.158], [0.017, 8.71, 9.088], [3.094, 3.35, 15.523], [3.513, 2.834, 6.122], [2.244, 1.452, 11.707], [8.076, 0.944, 15.221], [0.571, 7.324, 5.677], [4.574, 1.642, 6.495], [4.758, 7.742, 8.516], [5.032, 1.532, 12.203], [9.913, 0.906, 10.669], [6.37, 0.057, 9.841], [6.469, 0.752, 12.309], [0.358, 5.767, 6.116], [9.969, 3.218, 9.968], [2.736, 5.168, 10.689], [5.62, 6.753, 7.579], [9.351, 6.058, 8.642], [9.519, 4.672, 12.262], [8.719, 5.313, 9.881], [4.083, 9.208, 6.101], [5.088, 5.039, 9.569], [3.245, 4.424, 12.076], [9.804, 0.37, 7.335], [9.696, 7.392, 9.479], [4.896, 7.964, 5.377], [0.142, 5.61, 7.737], [4.504, 1.344, 8.1], [7.73, 9.922, 14.939], [10.225, 9.039, 12.952], [0.369, 1.413, 8.04], [4.37, 0.25, 5.677], [5.999, 4.744, 10.922], [9.456, 5.36, 5.381], [2.934, 5.081, 13.544], [3.315, 7.041, 8.682], [10.276, 10.076, 11.633], [7.032, 10.116, 11.294], [8.207, 6.273, 7.528], [3.06, 4.377, 6.436], [7.349, 2.369, 7.125], [4.204, 6.607, 14.571], [9.888, 5.296, 22.567], [6.391, 8.103, 22.622], [8.137, 0.414, 18.488], [1.141, 9.254, 22.191], [9.89, 0.046, 22.568], [8.138, 4.004, 22.196], [2.928, 3.985, 18.486], [1.14, 7.784, 20.801], [1.138, 5.26, 20.609], [2.888, 5.296, 22.563], [6.59, 9.675, 17.799], [1.45, 8.644, 17.933], [2.89, 1.421, 21.093], [0.674, 3.512, 17.38], [8.141, 9.253, 22.196], [6.386, 2.854, 22.623], [6.388, 1.417, 21.098], [1.139, 4.004, 22.191], [8.137, 2.533, 20.809], [6.387, 1.357, 19.012], [2.89, 6.67, 21.093], [5.932, 7.823, 17.322], [4.648, 0.01, 20.61], [4.533, 6.392, 16.726], [2.89, 8.107, 22.618], [4.645, 5.261, 20.611], [4.64, 4.004, 22.193], [2.812, 1.004, 18.865], [2.849, 6.565, 18.864], [0.9, 10.48, 18.467], [8.14, 7.783, 20.807], [9.51, 1.419, 14.542], [5.988, 7.771, 15.135], [8.138, 5.257, 20.613], [1.208, 5.252, 18.403], [9.956, 7.655, 17.34], [2.593, 2.417, 17.24], [4.642, 7.785, 20.805], [9.887, 1.418, 21.096], [0.654, 3.838, 14.415], [5.815, 4.994, 14.735], [0.153, 6.433, 13.913], [6.081, 6.61, 18.883], [8.139, 0.008, 20.613], [5.275, 3.029, 15.408], [6.389, 5.294, 22.57], [9.922, 1.288, 19.035], [7.956, 7.07, 16.815], [2.564, 7.456, 14.977], [1.138, 0.01, 20.609], [7.528, 5.953, 15.196], [9.892, 8.106, 22.619], [4.806, 0.244, 18.374], [4.643, 9.254, 22.194], [1.137, 2.533, 20.802], [9.973, 2.993, 15.844], [4.388, 1.43, 16.794], [8.574, 1.39, 16.77], [10.113, 6.433, 18.941], [6.391, 6.668, 21.097], [4.64, 2.535, 20.803], [9.888, 6.669, 21.094], [6.39, 0.044, 22.572], [2.891, 0.047, 22.561], [8.224, 7.418, 13.962], [2.887, 2.856, 22.617], [0.859, 6.222, 16.677], [4.64, 5.184, 18.384], [4.16, 8.841, 17.933], [9.89, 2.856, 22.62], [9.531, 9.437, 18.152], [10.463, 8.314, 15.469], [0.62, 9.175, 10.501], [1.084, 6.986, 15.205], [9.898, 7.854, 14.06], [1.2, 0.987, 16.68], [8.84, 7.203, 11.731], [8.713, 4.439, 15.548], [2.199, 3.977, 14.442], [4.859, 4.405, 12.002], [2.84, 7.986, 18.121], [0.756, 10.288, 14.635], [10.437, 4.977, 13.522], [8.57, 9.626, 11.299], [5.514, 3.874, 17.263], [6.889, 1.997, 15.036], [7.214, 8.587, 14.484]]}, "structure_after_r2SCAN": {"cell_angstrom": [10.5, 10.5, 28.0], "elements": "Si Si Si O O O O O Si O O O O O O O O O Si O Si O O O Si O O O O O Si O Si O O Si Si O Si Si Si O O O Si O O O Si O O Si O Si Si O O O O O O O O Si O O O Si Si O Si Si Hf O O Hf Hf O Hf O O O O O O Hf O Hf O Hf Hf O O Hf Hf O O O O Hf O O Hf O O O O Hf Hf Hf O Hf O O O O O Hf O O O O O Hf O Hf Hf O Hf O O O Hf O Hf O O O O O Hf O O O O O Be Be O Ca O Be O Be Ca Be O O O Be", "tags": "1010001100100101101101001010101101011000111101100110110100011001010110001221222122211212222212121222111211211122111121211121212211112222212111211111111111111111", "positions_angstrom": [[5.504, 7.566, 11.532], [5.356, 6.507, 5.996], [5.612, 1.465, 9.306], [4.18, 5.397, 5.835], [1.628, 4.806, 5.763], [1.114, 8.47, 7.93], [5.009, 2.217, 10.609], [4.63, 2.391, 13.454], [8.049, 5.33, 6.208], [6.78, 2.412, 8.661], [2.346, 3.018, 12.226], [6.089, 2.103, 6.144], [2.906, 4.525, 8.059], [3.566, 0.657, 11.906], [0.042, 10.028, 6.131], [7.203, 3.77, 11.038], [6.537, 6.261, 11.437], [6.75, 5.894, 5.403], [3.461, 5.463, 9.247], [6.311, 8.836, 12.133], [1.043, 8.726, 6.338], [5.328, 8.0, 9.981], [2.514, 9.02, 5.778], [9.442, 9.755, 8.464], [0.203, 1.834, 9.647], [4.476, 9.098, 7.682], [4.282, 7.235, 12.467], [7.927, 3.803, 6.716], [1.005, 0.572, 12.389], [8.487, 1.21, 6.913], [8.824, 4.059, 10.854], [1.746, 1.763, 10.134], [0.017, 8.71, 9.088], [2.934, 3.517, 15.4], [3.513, 2.834, 6.122], [2.169, 1.465, 11.678], [7.875, 1.011, 14.983], [0.571, 7.324, 5.677], [4.574, 1.642, 6.495], [4.758, 7.742, 8.516], [4.941, 1.557, 12.155], [9.822, 0.924, 10.632], [6.303, 0.064, 9.833], [6.4, 0.815, 12.268], [0.358, 5.767, 6.116], [9.865, 3.223, 9.909], [2.64, 5.17, 10.627], [5.62, 6.753, 7.579], [9.351, 6.058, 8.642], [9.415, 4.683, 12.204], [8.66, 5.33, 9.858], [4.083, 9.208, 6.101], [5.052, 5.078, 9.568], [3.128, 4.446, 12.02], [9.804, 0.37, 7.335], [9.718, 7.381, 9.473], [4.896, 7.964, 5.377], [0.142, 5.61, 7.737], [4.504, 1.344, 8.1], [7.468, 10.006, 14.685], [10.103, 9.084, 12.89], [0.369, 1.413, 8.04], [4.37, 0.25, 5.677], [5.918, 4.786, 10.944], [9.456, 5.36, 5.381], [2.734, 5.167, 13.424], [3.315, 7.041, 8.682], [10.186, 10.098, 11.588], [6.951, 10.134, 11.294], [8.207, 6.273, 7.528], [3.06, 4.377, 6.436], [7.349, 2.369, 7.125], [3.964, 6.705, 14.433], [9.601, 5.486, 22.357], [6.105, 8.293, 22.412], [7.856, 0.552, 18.292], [0.855, 9.444, 21.981], [9.603, 0.236, 22.358], [7.852, 4.194, 21.986], [2.686, 4.158, 18.308], [0.853, 7.974, 20.591], [0.852, 5.45, 20.399], [2.602, 5.487, 22.352], [6.319, 9.822, 17.584], [1.192, 8.843, 17.715], [2.603, 1.611, 20.882], [0.436, 3.663, 17.212], [7.855, 9.443, 21.985], [6.1, 3.044, 22.413], [6.102, 1.607, 20.888], [0.853, 4.194, 21.98], [7.851, 2.723, 20.599], [6.11, 1.501, 18.8], [2.604, 6.86, 20.882], [5.679, 7.978, 17.087], [4.362, 0.2, 20.4], [4.269, 6.519, 16.538], [2.604, 8.297, 22.408], [4.358, 5.451, 20.401], [4.354, 4.194, 21.983], [2.533, 1.17, 18.665], [2.569, 6.751, 18.658], [0.613, 10.656, 18.283], [7.854, 7.973, 20.596], [9.312, 1.479, 14.314], [5.745, 7.868, 14.916], [7.852, 5.447, 20.402], [0.949, 5.406, 18.226], [9.674, 7.805, 17.192], [2.342, 2.594, 17.082], [4.356, 7.975, 20.594], [9.601, 1.608, 20.885], [0.487, 3.896, 14.317], [5.601, 5.084, 14.611], [-0.068, 6.528, 13.775], [5.812, 6.807, 18.677], [7.852, 0.198, 20.403], [5.095, 3.129, 15.323], [6.102, 5.484, 22.36], [9.63, 1.466, 18.821], [7.712, 7.183, 16.639], [2.329, 7.613, 14.787], [0.852, 0.2, 20.398], [7.32, 6.029, 15.046], [9.606, 8.296, 22.408], [4.536, 0.373, 18.187], [4.357, 9.444, 21.983], [0.851, 2.723, 20.591], [9.756, 3.024, 15.697], [4.15, 1.578, 16.628], [8.39, 1.417, 16.544], [9.833, 6.571, 18.747], [6.104, 6.858, 20.886], [4.354, 2.725, 20.593], [9.602, 6.859, 20.884], [6.104, 0.234, 22.361], [2.604, 0.237, 22.351], [8.032, 7.491, 13.808], [2.601, 3.046, 22.406], [0.627, 6.378, 16.512], [4.397, 5.349, 18.209], [3.894, 8.988, 17.687], [9.604, 3.046, 22.41], [9.264, 9.568, 18.033], [10.221, 8.432, 15.341], [0.588, 9.208, 10.492], [0.864, 7.117, 15.069], [9.653, 7.956, 13.973], [0.908, 1.198, 16.484], [8.912, 7.1, 11.707], [8.534, 4.527, 15.355], [2.013, 4.068, 14.323], [4.743, 4.434, 11.978], [2.567, 8.146, 17.878], [0.644, 10.324, 14.555], [10.267, 5.034, 13.484], [8.467, 9.61, 11.229], [5.329, 4.028, 17.155], [6.725, 2.126, 14.902], [6.948, 8.671, 14.169]]}, "run_times": ["melt and quench of 2 cells with the learned potential PET-MAD, 64 runs (160 atoms): 3,147 to 11,234 s each on 4 vCPUs (AMD EPYC, Intel Xeon).", "r²SCAN relaxation, 128 runs (160 atoms): 100 to 1,109 s each on 16 vCPUs (AMD EPYC, Intel Xeon).", "HSE06 single point, 4 runs (160 atoms): 388 to 697 s each on 16 vCPUs (AMD EPYC, Intel Xeon)."]}